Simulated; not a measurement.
{"formula": "MnSnO3", "space_group": "R-3c", "property": "electric field gradients and quadrupole couplings", "method": {"name": "r²SCAN+U (U = 1.7 eV on Mn)", "program": "dft", "known_error": "In our tests on 74 crystals, none a known magnet or with a U, 83 quadrupole couplings lay typically 10% from the measured ones, but small ones can be far off, and in four salts with nearly degenerate d orbitals Fe's Mössbauer splittings were mostly 1.6 to 3 times too large."}, "notes": ["The gradients are for atoms at rest. Vzz is the tensor's principal value of largest size. A coupling is the size of eQVzz/h, for the isotope's tabulated quadrupole moment Q (Stone, IAEA, INDC(NDS)-0833, 2021).", "Spin–orbit coupling is left out, which can move the gradients at and beside Sn. In our tests it moved some heavy elements' by next to nothing, and Bi's in Bi₂Se₃ by over half.", "The gradients are those of the magnetic state, whose order, uneven filling of the orbitals or slight distortion can give a site a gradient or an asymmetry that the structure's symmetry forbids. Where it makes a site's atoms differ, the largest is given. An NQR line leaves out the hyperfine field of that order, which would split it.", "The remaining notes are on the crystal's structure and ground state.", "In our tests on oxides of divalent Mn or Ni, the gap in r²SCAN with a U was mostly too narrow, by up to 1.8 eV.", "r²SCAN+U can choose the wrong magnetic order, or give one to a crystal that really has none."], "caution": "The crystal's structure or ground state is in some doubt; see the notes after the results.", "structure": {"cell": {"a": 5.443, "c": 13.819}, "sites": [["Mn", "6a", 0, 0, 0.25], ["Sn", "6b", 0, 0, 0], ["O", "18e", 0.3757, 0, 0.25]], "relaxed_in": "r²SCAN+U (U = 1.7 eV on Mn)", "starting_structure": "a calculated one from the Open Quantum Materials Database"}, "values": {"sites": {"Mn": {"Vzz_1e21_V_per_m2": 11.7, "asymmetry": 0.0, "Vzz_axis": "along c", "isotope": "55Mn", "quadrupole_coupling_size_MHz": 93.3, "highest_NQR_line_MHz": 28.0}, "Sn": {"Vzz_1e21_V_per_m2": 0.82, "asymmetry": 0.0}, "O": {"Vzz_1e21_V_per_m2": 7.38, "asymmetry": 0.71, "isotope": "17O", "quadrupole_coupling_size_MHz": 4.57, "highest_NQR_line_MHz": 1.27}}}, "ground_state": {"method": "r²SCAN+U", "program": "dft", "energy_above_hull_meV_per_atom": 51, "magnetic_order": "antiferromagnetic"}, "notes_on_the_results": {"notes": ["By Löwdin's projections, Mn's d orbitals hold 5.21 electrons, and dxy + dx²−y² − (dxz + dyz)/2 − dz² is +0.06, with z along the axis of Vzz. These counts move charge from anions to cations, so they compare only between sites with like neighbours, and to about 0.03 electron. A positive imbalance makes Vzz more positive, but uneven p orbitals, which aren't counted, often outweigh it.", "The remaining notes are on the crystal's structure and ground state.", "Another structure of this formula, a measured one (COD 1004021) in space group R-3, lies 49 meV per atom below the crystal."]}, "run_times": {"this_property": ["r²SCAN+U single point with electric field gradients (20 atoms, 200 k-points, spin-polarised): 9 s on 16 vCPUs (AMD EPYC).", "r²SCAN+U single point (20 atoms, 200 k-points, spin-polarised): 16 s on 16 vCPUs (Intel Xeon).", "Together these used 6.7 vCPU-minutes."]}}